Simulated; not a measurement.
{"formula": "Ba3YNb2O9", "space_group": "P-3m1", "property": "electric field gradients and quadrupole couplings", "method": {"name": "r²SCAN", "program": "dft", "known_error": "In our tests on 74 crystals, none a known magnet or with a U, 83 quadrupole couplings lay typically 10% from the measured ones, but small ones can be far off, and in four salts with nearly degenerate d orbitals Fe's Mössbauer splittings were mostly 1.6 to 3 times too large."}, "notes": ["The gradients are for atoms at rest. Vzz is the tensor's principal value of largest size. A coupling is the size of eQVzz/h, for the isotope's tabulated quadrupole moment Q (Stone, IAEA, INDC(NDS)-0833, 2021). A site's number counts its element's sites in the structure's order.", "The gradients are those of the magnetic state, whose order, uneven filling of the orbitals or slight distortion can give a site a gradient or an asymmetry that the structure's symmetry forbids. Where it makes a site's atoms differ, the largest is given. An NQR line leaves out the hyperfine field of that order, which would split it.", "The remaining notes are on the crystal's structure and ground state.", "Without a U, r²SCAN can turn an insulating oxide or halide with moments into a metal.", "r²SCAN can give a metal moments that are too large, or that the real one lacks, and can choose the wrong order."], "caution": "Some of these results are doubtful; see the notes after them.", "structure": {"cell": {"a": 5.917, "c": 7.263}, "sites": [["Ba", "1a", 0, 0, 0], ["Ba", "2d", "1/3", "2/3", 0.3304], ["Y", "1b", 0, 0, 0.5], ["Nb", "2d", "1/3", "2/3", 0.8366], ["O", "3e", 0.5, 0, 0], ["O", "6i", 0.1752, 0.8248, 0.6813]], "relaxed_in": "r²SCAN", "starting_structure": "a calculated one from the Alexandria database"}, "values": {"sites": {"Ba1": {"Vzz_1e21_V_per_m2": 0.65, "asymmetry": 0.0, "isotope": "137Ba", "quadrupole_coupling_size_MHz": 3.73, "highest_NQR_line_MHz": 1.86}, "Ba2": {"Vzz_1e21_V_per_m2": -0.02}, "Y": {"Vzz_1e21_V_per_m2": -2.08, "asymmetry": 0.0}, "Nb": {"Vzz_1e21_V_per_m2": 0.38, "asymmetry": 0.0, "Vzz_axis": "along c", "isotope": "93Nb", "quadrupole_coupling_size_MHz": 2.96, "highest_NQR_line_MHz": 0.493}, "O1": {"Vzz_1e21_V_per_m2": 0.87, "asymmetry": 0.11, "isotope": "17O", "quadrupole_coupling_size_MHz": 0.539, "highest_NQR_line_MHz": 0.161}, "O2": {"Vzz_1e21_V_per_m2": -0.95, "asymmetry": 0.08, "isotope": "17O", "quadrupole_coupling_size_MHz": 0.588, "highest_NQR_line_MHz": 0.176}}}, "ground_state": {"method": "r²SCAN", "program": "dft", "energy_above_hull_meV_per_atom": 13, "magnetic_order": "antiferromagnetic", "kind_of_order_is_decided_in_this_method": false}, "notes_on_the_results": {"notes": ["At Nb, a coarser mesh of k-points changes the gradient by 22%.", "By Löwdin's projections, Nb's d orbitals hold 3.18 electrons, and dxy + dx²−y² − (dxz + dyz)/2 − dz² is −0.01, with z along the axis of Vzz. These counts move charge from anions to cations, so they compare only between sites with like neighbours, and to about 0.03 electron. A positive imbalance makes Vzz more positive, but uneven p orbitals, which aren't counted, often outweigh it.", "At Ba1, Ba2, Y, O1 and O2, a coarser mesh of k-points may change the gradient by up to a quarter, or by 0.04 × 10²¹ V/m² where it is small.", "At Ba2 the asymmetry comes out as 0.00, and 137Ba's coupling and highest NQR line as 0.088 and 0.044 MHz. Only Vzz is given as a value, and it shows only that the gradient is near zero, since in a metal so small a one may be mostly the k-mesh's noise.", "The remaining notes are on the crystal's structure and ground state.", "The magnetic order is undecided, since the lowest states are too close to rank with confidence.", "The ground state's Fermi level lies about 0.4 eV above a gap of about 3.1 eV, with 2 electrons between them for every 30 atoms."]}, "run_times": {"this_property": ["r²SCAN single point with electric field gradients, 2 runs (30 atoms, spin-polarised): 27 s (144 k-points) and 33 s (243 k-points) on 16 vCPUs (AMD EPYC).", "r²SCAN single point (30 atoms, 243 k-points, spin-polarised): 39 s on 16 vCPUs (AMD EPYC).", "Together these used 26 vCPU-minutes."]}}